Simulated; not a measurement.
{"formula": "LiRuF5", "space_group": "C2/c", "property": "Bader charges", "method": {"name": "r²SCAN, with Bader's analysis of the density", "program": "our DFT code", "known_error": "In our tests on over 100 crystals, our DFT code's and VASP's mean charges of an element differed by 0.01 e in the median, and by about 0.3 e at most, in perchlorates, where our DFT code's match a calculation with all the electrons."}, "notes": ["Sites are numbered by element in the order of the structure's list, and are given only where an element's atoms differ by 0.05 e or more.", "A Bader charge is not an oxidation state: in a salt it's usually smaller, and in an alloy it also counts how the atoms share the space.", "Our own script averages the atoms' charges, and gives any maximum of the density on a bond between two like atoms of a non-metal or metalloid to those atoms.", "The remaining notes are on the crystal's structure and ground state.", "r²SCAN can choose the wrong magnetic order, or give one to a crystal that really has none."], "caution": "The crystal's structure or ground state is in some doubt; see the notes after the results.", "structure": {"cell": {"a": 8.319, "b": 6.483, "c": 7.441, "beta": 116.84}, "sites": [["Li", "4e", 0, 0.4691, 0.25], ["Ru", "4a", 0, 0, 0], ["F", "4e", 0, 0.8958, 0.25], ["F", "8f", 0.0331, 0.288, 0.4593], ["F", "8f", 0.2518, 0.4578, 0.8623]], "relaxed_in": "r²SCAN", "starting_structure": "a calculated one from the Alexandria database"}, "values": {"mean_charges_e": {"Li": 0.93, "Ru": 2.24, "F": -0.63}, "charges_of_unlike_sites_e": {"F1": -0.6, "F2": -0.67, "F3": -0.61}, "mean_basin_volumes_Å3": {"Li": 3.2, "Ru": 10.7, "F": 15.1}}, "ground_state": {"method": "r²SCAN", "program": "our DFT code", "energy_above_hull_meV_per_atom": 22, "magnetic_order": "antiferromagnetic"}, "notes_on_the_results": {"notes": ["The remaining notes are on the crystal's structure and ground state.", "Without a U, the gap in r²SCAN of a compound with moments on an open d shell can be several times too narrow.", "The ground state leaves out spin–orbit coupling, which is strong on Ru, and can change or remove the moments, and with them the order and any gap."]}, "run_times": {"this_property": ["Our DFT code, r²SCAN single point with Bader charges (14 atoms, 245 k-points, spin-polarised): 22 s on 16 vCPUs (AMD EPYC)."]}}